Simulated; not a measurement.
{"step": "AlBrI* → AlBr* + I*", "face": "D0₂₃-ZrAl₃(110)", "about": "Part of a network of reactions for the thermal atomic layer deposition of ZrAl3 on itself. The slab was cut from the crystal at rev-vdW-DF2's lattice (a = 4.007, c = 17.296 Å), and is 8.6 Å thick, with its lowest 57% of atoms held and Al outermost. In rev-vdW-DF2 it had the lowest surface energy of 26 endings of 5 low-index faces that aren't polar, each in its smallest cell, at chemical potentials midway between those of the film's equilibria with its two neighbouring solids. In rev-vdW-DF2's tests of this slab with Cl, CO and an adatom, a finer k-mesh than the energies' moved an energy of adsorption by up to 0.03 eV (1.9%), a wider cell (where the site was the same) by 0.01 eV (0.7%), and more held layers by 0.05 eV (3.6%), where the percentages are of those energies' mean size. The film is taken to be this form of the crystal, though it may grow in another, or be amorphous.", "method": "Plane-wave PAW DFT in our DFT code. rev-vdW-DF2 made the structures and vibrations, from starts that learned potentials proposed, and r²SCAN+rVV10, optB88-vdW and RPBE are single points on those structures. optB88-vdW is close kin to rev-vdW-DF2, so their agreement shows little, and RPBE has no dispersion, so it binds large fragments too weakly. A star marks what is adsorbed. Each fragment is alone in its cell on a clean face, where a film that grows is crowded and rough. Energies are electronic, with no zero-point energy unless they say so. The slab is Al66Zr18, with its lowest 48 atoms held, in a cell of 1.47 nm² by 25 Å, with a dipole correction. Its k-mesh is 2×2 shifted for structures and 3×3 shifted for energies, which are extrapolated from a Gaussian smearing of 0.2 eV. Each energy had a search for lower electronic states. rev-vdW-DF2's also tested for a magnet, and the other methods have spin only where it found one. Wavenumbers are with the slab held still, so by the reduced mass the stretch of a bond to one of its atoms is too low, by up to about half where that atom is much the lighter. Reactants and products are each at their lowest found, and apart, from runs that aren't among those timed here. Atoms count as bonded within 1.22 times the sum of their covalent radii plus 0.1 Å, and hollows of different stacking aren't told apart.", "search": "The learned potential PET-MAD began 18 scans and 40 guesses with the bonds half made, and refined the lowest, which it also tried at 24 other places. Another learned potential climbed from 32 copies of the lowest tops. DFT tried 3 of the lowest paths, and a lower one may exist. Moves between sites and conformers are taken to be faster than the step. One calculator jumped between all these structures, which is the likely cause of any warning on its trajectory's energy.", "known_errors": ["Against 15 barriers of small molecules on Ru, Rh, Ir and NiAl, derived from measurements (three are those of functionals that match molecular beams, one of them RPBE), the mean absolute error was 0.41 eV (46% of the mean size) in rev-vdW-DF2, 0.50 (55%) in r²SCAN+rVV10, 0.35 (39%) in optB88-vdW and 0.16 (18%) in RPBE. On average rev-vdW-DF2 put the 7 from the gas 0.56 eV (77%) too low, the 5 splittings on the surface 0.29 eV (31%) too low and the 3 recombinations 0.28 eV (22%) too high. In rev-vdW-DF2, 29 differences between them of over 0.2 eV (0.87 on average) were 58% off, and 86% had the right sign. So rev-vdW-DF2 missed our pass mark (0.2 eV and 25%, with differences under 50% off and 85% right in sign). RPBE met it. Trends between faces are barely tested. No measured case had a halogen, a precursor or a large ligand, or was on Mo or a silicide.", "In all 26 whole reactions that were checked against tabulated enthalpies (of metal halides, carbonyls and RuO₄), all four methods put the way from the gaseous precursor to the film too far uphill, by a mean 1.6 to 1.9 eV a molecule (47% to 57% of the mean size). Their spread doesn't show this error, and how it's shared among the steps is unknown.", "A random 162 steps were searched again on PET-MAD alone, about three times as hard and from another seed. In rev-vdW-DF2 its top was over 0.1 eV lower (about 14% of a typical barrier) in 24, and that much higher in 11. Only 10 of the lower ones were converged saddles that lead to the products, and those were at most 0.5 eV lower.", "As a test of the program alone, VASP made r²SCAN+rVV10 single points on the same structures for 1099 steps of smaller fragments without spin. Its barriers differed from our DFT code's by a mean 0.004 eV (0.6% of their mean size), and by at most 0.03."], "outcome": "The top is a saddle that was converged on DFT's forces, with a negative curvature along its mode. DFT relaxations from its two sides gave the structures before and after it. Those could stop at 0.05 eV/Å, so either may be a shelf and no true minimum.", "top_above_the_reactants_eV": {"rev-vdW-DF2": 0.15, "r²SCAN+rVV10": 0.15, "optB88-vdW": 0.15, "RPBE": 0.13, "range": "0.02 eV, 14% of their mean size (0.00 eV without RPBE)"}, "reaction_energy_eV": {"rev-vdW-DF2": 0.06, "r²SCAN+rVV10": -0.02, "optB88-vdW": 0.06, "RPBE": -0.04, "range": "0.10 eV, of values near zero (0.08 eV without RPBE)", "signs": "differ, but only by RPBE's"}, "rates": {"about": "By transition-state theory, at kT/h over the highest in free energy of the top and the two sides, with no tunnelling, diffusion or count of equivalent paths. Where two fragments meet, a constant is per site, and is to be multiplied by both coverages. The adsorbate's atoms vibrate harmonically on a rigid slab, with imaginary modes and those under 50 cm⁻¹ raised to that, which understates the entropy of what is loosely bound.", "°C": [200, 300, 400], "forward": {"rev-vdW-DF2_zero_point_change_to_the_top_eV": -0.01, "rev-vdW-DF2_prefactor_over_the_top_at_300_°C_per_s": "2.6e+12", "log10_rate_constant_per_s": {"rev-vdW-DF2": [10.9, 11.2, 11.4], "r²SCAN+rVV10": [10.8, 11.1, 11.3], "optB88-vdW": [10.9, 11.2, 11.4], "RPBE": [11.1, 11.3, 11.5], "range": [0.3, 0.2, 0.2], "range_without_RPBE": [0.1, 0.1, 0.1]}}, "backward": {"rev-vdW-DF2_zero_point_change_to_the_top_eV": -0.01, "rev-vdW-DF2_prefactor_over_the_top_at_300_°C_per_s": "2.2e+12", "log10_rate_constant_per_s": {"rev-vdW-DF2": [11.4, 11.6, 11.7], "r²SCAN+rVV10": [10.5, 10.9, 11.1], "optB88-vdW": [11.4, 11.6, 11.7], "RPBE": [10.6, 10.9, 11.1], "range": [0.9, 0.7, 0.6], "range_without_RPBE": [0.9, 0.7, 0.6]}}}, "in_rev-vdW-DF2": {"apart": {"AlBrI*": "Al to 4 Al and 1 Zr; Br to 1 Al; I to 1 Al", "AlBr*": "Al to 5 Al", "I*": "I to 2 Al"}, "along_the_path": {"before": {"eV_against_the_top_on_the_structures_mesh": -0.13, "parting_Al1–I3_Å": 2.65, "bonded": "Al to 4 Al and 1 Zr; Br to 1 Al; I to 1 Al"}, "top": {"eV_against_the_top_on_the_structures_mesh": 0.0, "parting_Al1–I3_Å": 3.06, "bonded": "Al to 4 Al and 1 Zr; I to 2 Al"}, "after": {"eV_against_the_top_on_the_structures_mesh": -0.1, "parting_Al1–I3_Å": 4.03, "bonded": "Al to 4 Al and 1 Zr; I to 2 Al"}}, "at_the_top": {"bonds_to_the_slab_Å": {"Al1–Zr(s)": [2.7], "Al1–Al(s)": [2.87, 2.88, 3.07, 3.09], "I3–Al(s)": [2.75, 3.23]}, "own_bonds_Å": {"Al1–Br2": 2.3, "Al1–I3": 3.06}, "bader_charge_e": -0.78, "bader_charges_e": {"Al1": 0.66, "Br2": -0.77, "I3": -0.67}, "work_function_eV": {"clean": 4.21, "with_it": 4.52}, "d_band_centre_of_the_bonded_atoms_when_clean_eV": 1.24, "largest_move_of_a_slab_atom_Å": 0.13, "wavenumbers_cm-1": "30i 23 33 48 69 103 132 175 418", "structure_Å": "Al1 0.00 0.00 1.21; Br2 -1.19 -0.13 3.17; I3 2.76 0.31 2.50; Zr(s) -0.01 -0.25 -1.48; Al(s) 2.47 -0.80 0.00; Al(s) 0.50 -2.79 0.03; Al(s) -2.67 0.28 -0.32; Al(s) -0.60 2.39 -0.28; Al(s) 4.46 1.36 -0.03"}}, "run_times": ["a search for a fragment's poses with the learned potential PET-MAD (87 atoms): 420 s on 16 vCPUs (AMD EPYC).", "a search for a step's saddles with the learned potential PET-MAD (87 atoms): 614 s on 16 vCPUs (Intel Xeon).", "rev-vdW-DF2 search for a saddle and its ends in our DFT code, with the learned potential PET-MAD choosing the steps (87 atoms): 570 s on 16 vCPUs (AMD EPYC).", "rev-vdW-DF2 relaxation of a slab in our DFT code (84 atoms): 34 s on 16 vCPUs (Intel Xeon).", "rev-vdW-DF2 single point on a slab in our DFT code, with a search for lower electronic states, 3 runs (84 to 87 atoms): 63 to 272 s each on 16 vCPUs (AMD EPYC, Intel Xeon).", "r²SCAN+rVV10 single point on a slab in our DFT code, with a search for lower electronic states, 2 runs (84 to 87 atoms): 99 to 101 s each on 16 vCPUs (AMD EPYC).", "optB88-vdW single point on a slab in our DFT code, with a search for lower electronic states, 2 runs (84 to 87 atoms): 56 to 57 s each on 16 vCPUs (AMD EPYC, Intel Xeon).", "RPBE single point on a slab in our DFT code, with a search for lower electronic states, 2 runs (84 to 87 atoms): 31 to 73 s each on 16 vCPUs (AMD EPYC, Intel Xeon).", "searches for saddles and their ends with a learned potential, and not DFT (87 atoms): 24 s on one shared H100.", "rev-vdW-DF2 force constants of an adsorbate by finite differences in our DFT code (87 atoms): 528 s on 16 vCPUs (Intel Xeon)."]}